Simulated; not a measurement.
{"formula": "K2ZrF6", "space_group": "C2/c", "property": "relaxed structure and formation energy", "method": {"name": "r²SCAN", "program": "dft", "known_error": "On oxides and halides in our tests, it missed measured formation enthalpies by 0.07 eV per atom and volumes by 1% on average. Its competing phases and elements may have used any of our builds. Put on one zero, their energies agreed within 0.13 meV per atom in nine of ten, but about one magnetic run in fifty ended in another state."}, "notes": ["A learned potential took the relaxation's first steps, and DFT finished it. No distortion of lower symmetry was looked for, except any that an order of spins or orbitals brings, so the crystal may be unstable against one.", "The hull is built from a list of measured and predicted phases of these elements, in the same method. Most of those were relaxed by a learned potential and then loosely by DFT, which in a few left the potential's cell as it was.", "In our tests the cohesive energies of 22 transition metals missed by 0.4 eV per atom on average, and a compound carries its elements' errors in proportion.", "A label such as F1 counts that element's sites, in the structure's order.", "The formation energy is relative to bcc K, ω-Zr (lower in r²SCAN than its usual form) and F₂ molecules.", "The gap of a halide in r²SCAN is typically 25 to 35% too narrow, by our tests."], "values": {"formation_energy_eV_per_atom": -3.696, "energy_above_hull_meV_per_atom": 0, "cohesive_energy_eV_per_atom": 5.1, "band_gap_eV": 6.41, "gap_is_direct": false, "least_direct_gap_eV": 6.45, "density_g_per_cm3": 3.64, "volume_Å3_per_atom": 14.37, "magnetic_order": "none", "dimensions_of_bonding": 3, "is_polar": false, "nearest_neighbours_Å": {"Zr–F": 2.05, "K–F": 2.68}, "neighbours": {"K": "10 F at 2.68 to 3.17 Å [1 more F at 3.76 Å]", "Zr": "8 F at 2.05 to 2.20 Å [ZrF₈ square antiprism]", "F1": "2 Zr at 2.15 and 2.20 Å (113° apart) and 2 K at 2.79 and 2.95 Å", "F2": "1 Zr at 2.09 Å and 4 K (2 at 2.69, 1 at 2.76 and 1 at 2.78 Å)", "F3": "1 Zr at 2.05 Å and 4 K (3 at 2.68 to 2.80 and 1 at 3.17 Å)"}, "shortest_distances_of_other_pairs_Å": {"K–K": 3.45, "Zr–Zr": 3.63, "K–Zr": 3.78}, "lowest_mixture_of_other_formulas": [{"formula": "K5Zr2F13", "space_group": "C2/m", "share_of_atoms": 0.741, "formation_energy_eV_per_atom": -3.628, "structure_is_by_analogy": true}, {"formula": "KZrF5", "space_group": "P-1", "share_of_atoms": 0.259, "formation_energy_eV_per_atom": -3.844, "structure_is_from": "the Materials Project"}], "energy_above_that_mixture_meV_per_atom": -12}, "measured": ["Measured at 295 K: a = 6.566 Å, b = 11.444 Å, c = 6.942 Å and β = 90.57° (Smrčok et al., Crystal Growth & Design, 2020; COD 4517758). The relaxed volume is 0.8% smaller. In the measured cell, the relaxed fractional coordinates put every atom within 0.06 Å of its measured place.", "Measured: density 3.58 g/cm³ (293 K).", "Measured: density 3.48 g/cm³ (298 K).", "Measured: volume 14.49 Å³/atom (295 K, diffraction)."], "structure": {"cell": {"a": 6.554, "b": 11.377, "c": 6.937, "beta": 90.96}, "sites": [["K", "8f", 0.0235, 0.157, 0.0031], ["Zr", "4e", 0, 0.4529, 0.25], ["F", "8f", 0.039, 0.4004, 0.9546], ["F", "8f", 0.1909, 0.307, 0.2796], ["F", "8f", 0.209, 0.015, 0.2851]], "relaxed_in": "r²SCAN", "before_relaxation": {"source": "a measured one from the Crystallography Open Database", "space_group": "C2/c", "cell": {"a": 6.566, "b": 11.444, "c": 6.942, "beta": 90.57}, "sites": [["K", "8f", 0.0194, 0.1567, 0.0013], ["Zr", "4e", 0, 0.4529, 0.25], ["F", "8f", 0.0341, 0.4018, 0.954], ["F", "8f", 0.1903, 0.3094, 0.2743], ["F", "8f", 0.2123, 0.0124, 0.2788]]}}, "notes_on_the_results": {"notes": ["Through its 8 F, Zr shares edges with 2 Zr. That count leaves out K.", "Another structure of this formula, one from the Materials Project in space group Cmcm, lies 1 meV per atom above the crystal, which counts as a tie, and has nearly the same volume.", "The relaxed crystal is itself among the listed phases, one from the Materials Project, and the Materials Project or the COD lists a sample in its space group.", "No moments survive from a start with parallel spins.", "The band gap is indirect, from the zone-boundary point k = (0, 1, 0) to Γ. The least direct gap lies at the zone-boundary point k = (0, 1, 0). Here k is in the reciprocal axes of the conventional cell."]}, "run_times": {"relaxation_and_ground_state": ["r²SCAN single point (18 atoms, 36 k-points, spin-polarised): 19 s on 4 vCPUs (AMD EPYC).", "r²SCAN single point (18 atoms, 144 k-points): 8 s on 16 vCPUs (AMD EPYC).", "r²SCAN relaxation (18 atoms, 36 k-points, 5 steps): 8 s on 16 vCPUs (AMD EPYC).", "r²SCAN single point with band energies (18 atoms, 36 k-points, bands at 90 k-points): 7 s on 16 vCPUs (AMD EPYC).", "r²SCAN single point with band energies (18 atoms, 36 k-points, bands at 20 k-points): 12 s on 4 vCPUs (AMD EPYC).", "Together these used 8.2 vCPU-minutes."]}}